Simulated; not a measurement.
{"formula": "Ag2GeO3", "space_group": "Cmc2_1", "property": "second-order optical susceptibility", "method": {"name": "r²SCAN perturbation theory to third order, for the electrons at low frequency with the ions held", "program": "The DFT code, with our own scripts for the figures over directions", "known_error": "The error of these figures isn't known, since our tests against measurement counted no such run."}, "notes": ["The response has local fields but no excitons, and keeps r²SCAN's own gap, which is about 0.3 eV on its k-mesh, though a mesh can miss the band edges.", "The remaining notes are on the crystal's structure and ground state.", "r²SCAN puts Cu's and Ag's filled d levels too high, so such a compound's gap is typically 0.8 to 1.5 eV too narrow, and can close."], "caution": "The crystal's structure or ground state is in some doubt; see the notes after the results.", "values": {"powder_d_pm_per_V": null, "largest_d_with_pump_and_harmonic_polarised_alike_pm_per_V": null}, "structure": {"cell": {"a": 9.841, "b": 6.78, "c": 5.134}, "sites": [["Ag", "8b", 0.1498, 0.093, 0], ["Ge", "4a", 0, 0.3605, 0.502], ["O", "4a", 0, 0.4026, 0.1563], ["O", "8b", 0.1485, 0.2372, 0.5809]], "relaxed_in": "r²SCAN", "starting_structure": "a calculated one from the Open Quantum Materials Database"}, "ground_state": {"method": "r²SCAN", "program": "dft", "energy_above_hull_meV_per_atom": 41, "magnetic_order": "none"}, "notes_on_the_results": {"notes": ["This run failed a check, so its figures are only in these notes, as calculated, and aren't given as values. In r²SCAN the gap is only 0.30 eV, just under our limit of 0.3 eV, below which a response of third order may be far off. In r²SCAN the least direct gap is only 0.54 eV, under our limit of 0.7 eV, below which a response of third order depends strongly on the gap, and may not be converged.", "d = χ⁽²⁾/2 in pm/V, with x, y and z along a, b and c: d₃₂ = −43.5, d₃₁ = −34.4, d₃₃ = +20.8, and symmetry gives the rest.", "Kurtz and Perry's root mean square over orientations, as for a powder, is 36.8 pm/V. With the pump and its harmonic polarised alike, d reaches 46.7 pm/V, at θ = 58° from z and φ = 90° from x.", "The electrons' refractive index at low frequency is 2.266 for light polarised along a, 2.373 along b and 2.245 along c. Miller's ratio, the powder's d over the cube of the mean susceptibility of 4.27, is 0.473 pm/V.", "The remaining notes are on the crystal's structure and ground state.", "Another structure of this formula, one from the Materials Project in space group P2_12_12_1, lies 26 meV per atom below the crystal."]}, "run_times": {"this_property": ["r²SCAN DFPT Raman tensors and χ⁽²⁾ with their ground state (12 atoms, 80 k-points, 891-point k-mesh for the density and further k-points of its own for the field's response): 26 min on 16 vCPUs (Intel Xeon)."]}}